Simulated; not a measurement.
{"formula": "Ag2BeSnSe4", "space_group": "I-4", "property": "relaxed structure and formation energy", "method": {"name": "r²SCAN+rVV10", "program": "dft", "known_error": "On compounds with a large volume per atom in our tests, it missed measured formation enthalpies by 0.06 eV per atom and volumes by 1.7% on average. Its competing phases and elements may have used one too. Put on one zero, their energies agreed within 0.13 meV per atom in nine of ten, but about one magnetic run in fifty ended in another state."}, "notes": ["A learned potential took the relaxation's first steps, and DFT finished it. No distortion of lower symmetry was looked for, except any that an order of spins or orbitals brings, so the crystal may be unstable against one.", "The values with spin–orbit coupling rest on a further run, with no atom moved. All the others leave it out.", "The hull is built from a list of measured and predicted phases of these elements, in the same method. Most of those were relaxed by a learned potential and then loosely by DFT, which in a few left the potential's cell as it was.", "In our tests the cohesive energies of 22 transition metals missed by 0.4 eV per atom on average, and a compound carries its elements' errors in proportion.", "A label such as Ag1 counts that element's sites, in the structure's order.", "The formation energy is relative to fcc Ag, hcp Be, grey Sn and trigonal Se.", "Our list of phases has no other structure of this formula, so none was compared.", "r²SCAN+rVV10 puts Cu's and Ag's filled d levels too high, so such a compound's gap is typically 0.6 to 1.1 eV too narrow, and can close."], "structure": {"cell": {"a": 5.965, "c": 10.844}, "sites": [["Ag", "2a", 0, 0, 0], ["Ag", "2c", 0, 0.5, 0.25], ["Be", "2b", 0, 0, 0.5], ["Sn", "2d", 0, 0.5, 0.75], ["Se", "8g", 0.2159, 0.227, 0.6127]], "relaxed_in": "r²SCAN+rVV10", "before_relaxation": {"source": "a calculated one from the Alexandria database", "space_group": "I-4", "cell": {"a": 6.024, "c": 11.093}, "sites": [["Ag", "2a", 0, 0, 0], ["Ag", "2c", 0, 0.5, 0.25], ["Be", "2b", 0, 0, 0.5], ["Sn", "2d", 0, 0.5, 0.75], ["Se", "8g", 0.2161, 0.2256, 0.612]]}}, "values": {"formation_energy_eV_per_atom": -0.435, "energy_above_hull_meV_per_atom": 15, "cohesive_energy_eV_per_atom": 3.5, "band_gap_eV": 0.87, "gap_is_direct": true, "least_direct_gap_eV": 0.87, "density_g_per_cm3": 5.68, "volume_Å3_per_atom": 24.11, "magnetic_order": "none", "formation_energy_with_spin_orbit_eV_per_atom": -0.432, "band_gap_with_spin_orbit_eV": 0.83, "least_direct_gap_with_spin_orbit_eV": 0.83, "dimensions_of_bonding": 3, "is_polar": false, "nearest_neighbours_Å": {"Be–Se": 2.23, "Sn–Se": 2.56, "Ag–Se": 2.63}, "neighbours": {"Ag1": "4 Se at 2.65 Å [AgSe₄ tetrahedron, angles 102 to 125°]", "Ag2": "4 Se at 2.63 Å [AgSe₄ tetrahedron]", "Be": "4 Se at 2.23 Å [BeSe₄ tetrahedron, angles 107 to 114°]", "Sn": "4 Se at 2.56 Å [SnSe₄ tetrahedron]", "Se": "1 Be at 2.23 Å, 1 Sn at 2.56 Å and 2 Ag at 2.63 and 2.65 Å"}, "lowest_mixture_of_other_formulas": [{"formula": "Ag8SnSe6", "space_group": "Pmn2_1", "share_of_atoms": 0.469, "formation_energy_eV_per_atom": -0.191, "structure_is_from": "the Materials Project"}, {"formula": "SnSe2", "space_group": "P-3m1", "share_of_atoms": 0.281, "formation_energy_eV_per_atom": -0.443, "structure_is_from": "the Materials Project"}, {"formula": "BeSe", "space_group": "F-43m", "share_of_atoms": 0.25, "formation_energy_eV_per_atom": -0.943, "structure_is_from": "the Materials Project"}], "energy_above_that_mixture_meV_per_atom": 15}, "notes_on_the_results": {"notes": ["Through its 4 Se, each Ag shares corners with 4 Ag (Ag–Se–Ag 100°), 4 Be and 4 Sn. Through its 4 Se, Be shares corners with 8 Ag and 4 Sn. Through its 4 Se, Sn shares corners with 8 Ag and 4 Be.", "No moments survive from a start with parallel spins.", "The band gap is direct, at Γ."]}, "run_times": {"relaxation_and_ground_state": ["The learned potential PET-MAD, first guess at the structure, which DFT may not use (8 atoms): 15 s on 4 vCPUs (AMD EPYC).", "r²SCAN+rVV10 single point, 4 runs (8 atoms): from 8 s (75 k-points) to 21 s (256 k-points) on 4 vCPUs (AMD EPYC), summing to 56 s.", "r²SCAN+rVV10 relaxation (8 atoms, 5×5×5 k-mesh, 5 steps): 9 s on 16 vCPUs (AMD EPYC).", "r²SCAN+rVV10 single point with band energies (8 atoms, 128 k-points, bands at 97 k-points): 10 s on 16 vCPUs (AMD EPYC).", "r²SCAN+rVV10 single point with band energies (8 atoms, 128 k-points, bands at 3 k-points): 10 s on 4 vCPUs (AMD EPYC).", "r²SCAN+rVV10+SOC single point with band energies (8 atoms, 75 k-points, bands at 9 k-points): 12 s on 16 vCPUs (AMD EPYC).", "Together these used 14 vCPU-minutes."]}}